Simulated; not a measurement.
{"formula": "C11H16N4O", "space_group": "P-1", "property": "band gap", "method": {"name": "HSE06, without phonons or spin–orbit coupling, but for the values that name the coupling", "program": "dft", "known_error": "In our tests on crystals of molecules or rare-gas atoms, HSE06's gap was 2 to 4.6 eV narrower than our G₀W₀'s and 3.8 narrower than one measured band gap, though 0.3 above one edge of absorption."}, "notes": ["Coordinates of k are in the reciprocal axes of the conventional cell."], "values": {"band_gap_eV": 4.71, "gap_type": "indirect", "valence_top_at": "zone-boundary point k = (0, 0.5, 0)", "conduction_bottom_at": "zone-boundary point k = (0.5, 0.5, 0.5)", "least_direct_gap_eV": 4.8, "least_direct_gap_at": "zone-boundary point k = (0, 0.5, 0)", "band_gap_with_spin_orbit_eV": 4.71}, "structure": {"cell": {"a": 6.759, "b": 7.21, "c": 11.884, "alpha": 86.56, "beta": 81.85, "gamma": 64.06}, "sites": [["C", "2i", 0.0078, 0.3662, 0.1964], ["C", "2i", 0.127, 0.1384, 0.9158], ["C", "2i", 0.1575, 0.7154, 0.4869], ["C", "2i", 0.1601, 0.1857, 0.2514], ["C", "2i", 0.1984, 0.5974, 0.8367], ["C", "2i", 0.2754, 0.404, 0.8858], ["C", "2i", 0.2798, 0.6928, 0.3677], ["C", "2i", 0.3458, 0.1799, 0.6229], ["C", "2i", 0.3685, 0.1437, 0.2826], ["C", "2i", 0.4441, 0.9481, 0.33], ["C", "2i", 0.4796, 0.2816, 0.939], ["H", "2i", -0.011, 0.8398, 0.4896], ["H", "2i", 0.009, 0.1126, 0.8731], ["H", "2i", 0.0864, 0.1349, 1.0078], ["H", "2i", 0.1436, 0.5709, 0.5088], ["H", "2i", 0.1674, 0.8352, 0.6262], ["H", "2i", 0.2004, 0.645, 0.3088], ["H", "2i", 0.2932, 0.0182, 0.8901], ["H", "2i", 0.2256, 0.1187, 0.6509], ["H", "2i", 0.2793, 0.6981, 0.8272], ["H", "2i", 0.2758, 0.3396, 0.6518], ["H", "2i", 0.3725, 0.1803, 0.53], ["H", "2i", 0.4506, 0.5758, 0.3676], ["H", "2i", 0.4392, 0.2773, 0.0314], ["H", "2i", 0.4512, 0.2431, 0.2749], ["H", "2i", 0.4045, 0.6493, 0.0797], ["H", "2i", 0.4372, 0.8772, 0.0924], ["O", "2i", 0.2768, 0.7574, 0.5631], ["N", "2i", 0.0556, 0.5264, 0.1695], ["N", "2i", 0.1086, 0.0271, 0.2784], ["N", "2i", 0.1187, 0.3363, 0.8797], ["N", "2i", 0.2841, 0.8845, 0.3257]], "relaxed_in": "r²SCAN+rVV10", "starting_structure": "a measured one from the Crystallography Open Database"}, "ground_state": {"method": "r²SCAN+rVV10", "program": "dft", "energy_above_hull_meV_per_atom": 183, "band_gap_eV": 3.86, "magnetic_order": "none"}, "notes_on_the_results": {"notes": ["Spin–orbit coupling doesn't change the gap in r²SCAN on this structure, and so is taken not to change HSE06's.", "The remaining notes are on the crystal's structure and ground state.", "Its volume ends 6% smaller than in the measured structure from which it began. The calculation leaves out thermal and zero-point expansion."]}, "run_times": {"this_property": ["HSE06 single point with band energies (64 atoms, 12 k-points, bands at 6 k-points): 18 s on 16 vCPUs (AMD EPYC).", "r²SCAN single point, 2 runs (64 atoms): 9 s (18 k-points) and 24 s (80 k-points) on 16 vCPUs (Intel Xeon).", "r²SCAN single point with band energies, 2 runs (64 atoms, 18 k-points): 15 s (bands at 90 k-points) and 28 s (bands at 30 k-points) on 16 vCPUs.", "r²SCAN+SOC single point with band energies (64 atoms, 18 k-points, with a search for the band edges over many further k-points): 36 s on 16 vCPUs (Intel Xeon).", "Together these used 35 vCPU-minutes.", "Of these, the runs added for a study of the band edges with spin–orbit coupling (methods run: r²SCAN, r²SCAN+SOC) used 30 vCPU-minutes.", "A calculation may also rest on runs that weren't added for it."]}}